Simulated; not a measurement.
{"formula": "Ag2Cr2GeS6", "space_group": "C2/m", "property": "electric field gradients and quadrupole couplings", "method": {"name": "r²SCAN", "program": "dft", "known_error": "In our tests on 74 crystals, none a known magnet or with a U, 83 quadrupole couplings lay typically 10% from the measured ones, but small ones can be far off, and in four salts with nearly degenerate d orbitals Fe's Mössbauer splittings were mostly 1.6 to 3 times too large."}, "notes": ["The gradients are for atoms at rest. Vzz is the tensor's principal value of largest size. A coupling is the size of eQVzz/h, for the isotope's tabulated quadrupole moment Q (Stone, IAEA, INDC(NDS)-0833, 2021). A site's number counts its element's sites in the structure's order.", "The gradients are those of the magnetic state, whose order, uneven filling of the orbitals or slight distortion can give a site a gradient or an asymmetry that the structure's symmetry forbids. Where it makes a site's atoms differ, the largest is given. An NQR line leaves out the hyperfine field of that order, which would split it.", "The remaining notes are on the crystal's structure and ground state.", "r²SCAN can choose the wrong magnetic order, or give one to a crystal that really has none."], "caution": "Some of these results are doubtful; see the notes after them.", "structure": {"cell": {"a": 6.087, "b": 10.418, "c": 7.274, "beta": 98.67}, "sites": [["Ag", "4g", 0, 0.1601, 0], ["Cr", "4h", 0, 0.3409, 0.5], ["Ge", "2c", 0, 0, 0.5], ["S", "4i", 0.3583, 0, 0.6863], ["S", "8j", 0.1359, 0.1687, 0.3215]], "relaxed_in": "r²SCAN", "starting_structure": "a calculated one from the Alexandria database"}, "values": {"sites": {"Ag": {"Vzz_1e21_V_per_m2": -20.6, "asymmetry": 0.04}, "Cr": {"Vzz_1e21_V_per_m2": 1.4, "asymmetry": 0.28, "isotope": "53Cr", "quadrupole_coupling_size_MHz": 5.09, "highest_NQR_line_MHz": 2.58}, "Ge": {"Vzz_1e21_V_per_m2": -3.37, "asymmetry": 0.11, "isotope": "73Ge", "quadrupole_coupling_size_MHz": 16.0, "highest_NQR_line_MHz": 2.66}, "S1": {"Vzz_1e21_V_per_m2": 7.01, "asymmetry": 0.29, "Vzz_axis": "at 15° to its shortest bond (to Ge)", "isotope": "33S", "quadrupole_coupling_size_MHz": 11.8, "highest_NQR_line_MHz": 5.97}, "S2": {"Vzz_1e21_V_per_m2": -4.01, "asymmetry": 0.88, "Vzz_axis": "at 90° to its shortest bond (to Ag)", "isotope": "33S", "quadrupole_coupling_size_MHz": 6.72, "highest_NQR_line_MHz": 3.77}}}, "ground_state": {"method": "r²SCAN", "program": "dft", "energy_above_hull_meV_per_atom": 38, "magnetic_order": "antiferromagnetic"}, "notes_on_the_results": {"notes": ["By Löwdin's projections, S1's p orbital along the axis of Vzz holds 1.40 electrons, and the two across it 1.62 each on average; S2's p orbital along the axis of Vzz holds 1.63 electrons, and the two across it 1.53 each on average. These counts move charge from anions to cations, so they compare only between sites with like neighbours, and to about 0.03 electron. In our tests such counts followed large changes of a gradient, but not always those of about 10%.", "Where the asymmetry is near 1, Vzz's sign and axis say little.", "The remaining notes are on the crystal's structure and ground state.", "Without a U, the gap in r²SCAN of a compound with moments on an open d shell can be several times too narrow."]}, "run_times": {"this_property": ["r²SCAN single point with electric field gradients (22 atoms, 80 k-points, spin-polarised): 47 s on 16 vCPUs (AMD EPYC).", "r²SCAN single point (22 atoms, 80 k-points, spin-polarised): 39 s on 16 vCPUs (AMD EPYC).", "Together these used 23 vCPU-minutes."]}}